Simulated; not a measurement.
{"formula": "SeBrCl3", "space_group": "Cc", "property": "Bader charges", "method": {"name": "r²SCAN+rVV10, with Bader's analysis of the density", "program": "our DFT code", "known_error": "In our tests on over 100 crystals, our DFT code's and VASP's mean charges of an element differed by 0.01 e in the median, and by about 0.3 e at most, in perchlorates, where our DFT code's match a calculation with all the electrons."}, "notes": ["Sites are numbered by element in the order of the structure's list, and are given only where an element's atoms differ by 0.05 e or more.", "A Bader charge is not an oxidation state: in a salt it's usually smaller, and in an alloy it also counts how the atoms share the space.", "Our own script averages the atoms' charges, and gives any maximum of the density on a bond between two like atoms of a non-metal or metalloid to those atoms.", "The remaining notes are on the crystal's structure and ground state.", "The gap of a halide in r²SCAN+rVV10 is typically 25 to 35% too narrow, by our tests."], "structure": {"cell": {"a": 7.278, "b": 14.588, "c": 6.213, "beta": 124.17}, "sites": [["Se", "4a", 0, 0.0785, 0], ["Br", "4a", 0.2389, 0.1843, 0.99], ["Cl", "4a", 0.2392, 0.0646, 0.4704], ["Cl", "4a", 0.257, 0.4353, 0.0321], ["Cl", "4a", 0.2805, 0.3217, 0.5146]], "relaxed_in": "r²SCAN+rVV10", "starting_structure": "a calculated one from the Alexandria database"}, "values": {"mean_charges_e": {"Se": 1.18, "Br": -0.12, "Cl": -0.35}, "charges_of_unlike_sites_e": {"Cl1": -0.39, "Cl2": -0.38, "Cl3": -0.29}, "mean_basin_volumes_Å3": {"Se": 14.6, "Br": 34.0, "Cl": 29.2}}, "ground_state": {"method": "r²SCAN+rVV10", "program": "our DFT code", "energy_above_hull_meV_per_atom": 23, "magnetic_order": "none"}, "run_times": {"this_property": ["Our DFT code, r²SCAN+rVV10 single point with Bader charges (10 atoms, 144 k-points): 18 s on 16 vCPUs (Intel Xeon)."]}}